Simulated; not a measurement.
{"step": "H2O2* → 2 OH*", "covered_by": "acac*, 3 in the cell, or 1.9 a nm²", "abbreviations": {"acac": "acetylacetonate, C5H7O2"}, "face": "Rh(111)", "about": "Part of a network of reactions for the thermal atomic layer deposition of Rh on itself. The slab was cut from the crystal at rev-vdW-DF2's lattice (a = 3.811 Å), and is 6.6 Å thick, with its lowest 50% of atoms held. In rev-vdW-DF2's tests of this slab with Cl, CO and an adatom, a finer k-mesh than the energies' moved an energy of adsorption by up to 0.01 eV (0.6%), a wider cell (where the site was the same) by 0.04 eV (2.1%), and more held layers by 0.06 eV (3.0%), where the percentages are of those energies' mean size. The clean slab has no moment in rev-vdW-DF2, but r²SCAN+rVV10 has a magnetic state that is 3 meV an atom lower, which isn't used.", "method": "Plane-wave PAW DFT in our DFT code. rev-vdW-DF2 made the structures and vibrations, from starts that learned potentials proposed, and r²SCAN+rVV10, optB88-vdW and RPBE are single points on those structures. optB88-vdW is close kin to rev-vdW-DF2, so their agreement shows little. RPBE has no dispersion, so it binds large fragments too weakly, to the slab and to each other. A star marks what is adsorbed. Energies are electronic, with no zero-point energy unless they say so. PET-MAD ran with D3 dispersion. The slab is Rh100, with its lowest 50 atoms held, in a cell of 1.57 nm² by 25 Å, with a dipole correction. Its k-mesh is 2×2 shifted for structures and 3×3 for energies, which are extrapolated from a Gaussian smearing of 0.2 eV. Each energy had a search for lower electronic states. rev-vdW-DF2's also tested for a magnet, and the other methods have spin only where it found one. In a bond or a structure the slab's atoms are marked (s) and the layer's (l), and z is from the slab's highest atom under the layer alone. Atoms count as bonded within 1.22 times the sum of their covalent radii plus 0.1 Å, and hollows of different stacking aren't told apart. Wavenumbers are with the slab held still, so by the reduced mass the stretch of a bond to one of its atoms is too low, by up to about half where that atom is much the lighter. The layer is held still too, so the stretch of a heavy atom's bond to one of its light atoms can be several times too low. The layer's copies are spectators, and whatever the equation names is added to them. Every structure has that same count, which stay whole on the slab but are arranged anew, and its energy is taken against the layer alone, as its own search arranged it, which needn't be the lowest way. What is added can squeeze the spectators into the rest of a small cell, which can cost more than on a wide face at this coverage. Only a metal atom that is added, bare or in a complex, may bond to spectators, and not if one of its ligands is their like. Any other bond to one counts as another species, and so as another step. Whether such a layer would form, or last at a process's temperature, isn't tested here. Each reactant and product is at its lowest found, in a cell of its own with the whole layer.", "the_layer_alone_in_rev-vdW-DF2": {"copies_by_their_bonds": {"C to 1 Rh (×3); O to 1 Rh; O to 2 Rh": 3}}, "search": "The learned potential PET-MAD began 18 scans and 40 guesses with the bonds half made, tried tops in 112 further arrangements of the spectators, and refined the lowest. DFT tried 3 of its lowest paths, and a lower one may exist. Moves between sites, of the spectators too, are taken to be faster than the step.", "known_errors": ["Against 15 barriers of small molecules on Ru, Rh, Ir and NiAl, derived from measurements (three are those of functionals that match molecular beams, one of them RPBE), the mean absolute error was 0.41 eV (46% of the mean size) in rev-vdW-DF2, 0.50 (55%) in r²SCAN+rVV10, 0.35 (39%) in optB88-vdW and 0.16 (18%) in RPBE. On average rev-vdW-DF2 put the 7 from the gas 0.56 eV (77%) too low, the 5 splittings on the surface 0.29 eV (31%) too low and the 3 recombinations 0.28 eV (22%) too high. In rev-vdW-DF2, 29 differences between them of over 0.2 eV (0.87 on average) were 58% off, and 86% had the right sign. So rev-vdW-DF2 missed our pass mark (0.2 eV and 25%, with differences under 50% off and 85% right in sign). RPBE met it. Trends between faces are barely tested. No measured case had a halogen, a precursor or a large ligand, or was on Mo or a silicide.", "That check is of clean faces. Among spectators only two values were checked, water's binding among O on Ru and CO's barrier to burning among O on Rh (with 0.44 of a layer, against the measured 0.5), and the mean absolute error was 0.18 eV (20% of the mean size) in rev-vdW-DF2, 0.33 (37%) in r²SCAN+rVV10, 0.18 (21%) in optB88-vdW and 0.27 (30%) in RPBE. These are too few for a pass.", "A lower arrangement may exist. A fragment that is no step's reactant has seldom had such a start.", "Of 161 random states and tops on covered faces, a search twice as long from another seed found one lower by over 0.1 eV for 29 (18%), by 1.12 eV at most, and only a higher one for 25. It found one for 1 of the 2 that had none.", "In 14 random cases with no spin in the narrower cells, VASP's r²SCAN+rVV10 gave the saddles' heights over their two ends within 0.008 eV of this program's on average (1.0% of their mean size), and 0.04 eV at worst."], "outcome": "On the lowest proposed path DFT found no saddle, and its start relaxed straight to the products. The top is no stationary point: DFT relaxed it with its reacting coordinates held where PET-MAD's path was highest, and with springs on any other bond within the adsorbate that was about to part.", "reaction_energy_eV": {"covered": {"rev-vdW-DF2": -2.92, "r²SCAN+rVV10": -3.18, "optB88-vdW": -2.87, "RPBE": -2.43, "range": "0.75 eV, 26% of their mean size (0.31 eV without RPBE)", "signs": "agree"}}, "in_rev-vdW-DF2": {"apart": {"H2O2*": "O to 1 Rh", "OH*": "O to 2 Rh"}, "along_the_path": {"top": {"eV_against_the_top_on_the_structures_mesh": 0.0, "parting_O1–O3_Å": 1.52, "bonded": "O to 1 Rh (×2)"}, "after": {"eV_against_the_top_on_the_structures_mesh": -1.91, "parting_O1–O3_Å": 3.67, "bonded": "O to 2 Rh; O to 1 Rh"}}, "at_the_top": {"bonds_to_the_slab_Å": {"O1–Rh(s)": [2.2], "O3–Rh(s)": [2.15]}, "own_bonds_Å": {"O1–H2": 1.03, "O1–O3": 1.52, "O3–H4": 1.02}, "bader_charge_e": 0.07, "bader_charges_e": {"O1": -0.58, "H2": 0.62, "O3": -0.59, "H4": 0.62}, "work_function_eV": {"the_layer_alone": 4.37, "with_it": 4.27}, "wavenumbers_cm-1": "145i 153 217 295 338 502 890 1006 1202 1466 2565 2928", "to_the_nearest_spectators_Å": ["H2–O(l) 1.57", "H4–O(l) 1.71", "O3–O(l) 4.23"], "structure_Å": "O1 0.00 0.00 1.98; H2 0.05 1.02 2.12; O3 1.50 -0.22 1.93; H4 1.59 -1.22 2.08; Rh(s) -0.66 -0.05 -0.12; Rh(s) 2.03 -0.08 -0.15; O(l) 0.46 2.52 1.90; O(l) 2.56 -2.61 1.85; O(l) 5.63 -1.06 1.54"}}, "notes": ["Some of the clean face's values are from a cell of another width.", "On the clean face, the saddle's mode hardly changes the reacting O–O distance, so it's mainly another motion, such as a turn, a slide or an approach to the slab.", "Where a top lies below the reactants or the products, the barrier is only the rise to the higher of those."], "doubts": ["The barrier to getting through the layer from the gas has no estimate here, and may be what limits this step.", "Some of these results are doubtful; see the notes after them."], "notes_on_the_results": {"doubts": ["In rev-vdW-DF2 3 of 4 starts of H2O2* didn't stay as they were. The lowest of those became 2 OH*, 2.51 eV below the given state, which may be short-lived.", "Another path has a saddle in rev-vdW-DF2, at +0.22 eV from this top."]}, "run_times": ["a search for a fragment's layers with the learned potential PET-MAD (226 atoms): 5,466 s on 16 vCPUs (AMD EPYC).", "anneals by molecular dynamics, and relaxations with a learned potential, and not DFT (142 atoms): 129 s on one shared H100.", "relaxations with a learned potential, and not DFT (142 atoms): 2 s on one shared H100.", "rev-vdW-DF2 relaxation of a slab in our DFT code, 4 runs (142 atoms): 173 to 250 s each on 16 vCPUs (AMD EPYC).", "a run of our DFT code that needed more memory (142 atoms): 953 s on 16 vCPUs (AMD EPYC).", "rev-vdW-DF2 single point on a slab in our DFT code, with a search for lower electronic states (142 atoms): 484 s on 32 vCPUs (AMD EPYC).", "a search for a fragment's poses with the learned potential PET-MAD (104 atoms): 312 s on 16 vCPUs (Intel Xeon).", "a search for a step's saddles with the learned potential PET-MAD, 2 runs (104 to 146 atoms): 2,040 to 2,870 s each on 16 vCPUs (AMD EPYC, Intel Xeon).", "a search for a fragment's poses among spectators with the learned potential PET-MAD (146 atoms): 730 s on 16 vCPUs (Intel Xeon).", "rev-vdW-DF2 search for a saddle and its ends in our DFT code, with the learned potential PET-MAD choosing the steps (146 atoms): 6,293 s on 16 vCPUs (Intel Xeon).", "rev-vdW-DF2 single point on a slab in our DFT code, with a search for lower electronic states, 3 runs (142 to 146 atoms): 87 to 1,366 s each on 16 vCPUs (AMD EPYC, Intel Xeon).", "r²SCAN+rVV10 single point on a slab in our DFT code, with a search for lower electronic states, 2 runs (142 to 146 atoms): 516 to 1,237 s each on 16 vCPUs (AMD EPYC, Intel Xeon).", "optB88-vdW single point on a slab in our DFT code, with a search for lower electronic states, 2 runs (142 to 146 atoms): 153 to 405 s each on 16 vCPUs (AMD EPYC, Intel Xeon).", "RPBE single point on a slab in our DFT code, with a search for lower electronic states, 2 runs (142 to 146 atoms): 143 to 185 s each on 16 vCPUs (AMD EPYC, Intel Xeon).", "rev-vdW-DF2 force constants of an adsorbate by finite differences in our DFT code (146 atoms): 953 s on 16 vCPUs (AMD EPYC)."]}